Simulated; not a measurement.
{"formula": "Ba2GeSe4", "space_group": "P2_1/m", "property": "phonon spectrum", "method": {"name": "harmonic phonons by finite displacements in r²SCAN+rVV10", "program": "The DFT code for the forces and phonopy 4.13 for the interpolation, with our own scripts for the force constants and sums", "known_error": "In our tests of r²SCAN on insulators without moments, the highest optical frequency at Γ, without any longitudinal shift, was typically 1.3% from the measured one (91 crystals) and the entropy at 298 K 1.2% (62), with nine in ten within about 6 and 4%, but one soft polar mode was 30% too low."}, "notes": ["The force constants are from frozen waves at 8 distinct wavevectors, on a superlattice that is at least 14 Å across.", "The LO–TO splitting is from Born charges and ε∞ found by perturbation theory with r²SCAN.", "The optical frequencies at Γ are without the shift of the longitudinal modes.", "The sums over the modes are given whether or not the crystal survives to each temperature, and leave out anharmonicity and thermal expansion.", "An instability between the calculated wavevectors could be missed, as could a weak one to a uniform strain.", "The Debye temperature is that of a Debye spectrum with the same mean frequency, and can lie far from the usual one, which rests on the sound waves.", "The dispersion's lines are in the reciprocal axes of the conventional cell, and run from Γ up to the wave that doubles the primitive cell. A point with * is interpolated, which is least sure for the lowest branches, and can make a real mode imaginary. At ζ = 0 the longitudinal modes have their shift for that direction.", "Wavevectors q are in the reciprocal axes of the conventional cell.", "The remaining notes are on the crystal's structure and ground state.", "The gap in r²SCAN+rVV10 is typically 20 to 30% too narrow, by our tests."], "structure": {"cell": {"a": 7.001, "b": 7.081, "c": 9.173, "beta": 109.15}, "sites": [["Ba", "2e", 0.2135, 0.25, 0.0463], ["Ba", "2e", 0.2852, 0.25, 0.577], ["Ge", "2e", 0.7934, 0.25, 0.2111], ["Se", "2e", 0.5866, 0.25, 0.3681], ["Se", "2e", 0.6311, 0.25, 0.9409], ["Se", "4f", 0.0114, 0.5097, 0.2735]], "relaxed_in": "r²SCAN+rVV10", "starting_structure": "a measured one from the Crystallography Open Database"}, "values": {"has_imaginary_modes": false, "highest_frequency_cm-1": 303, "optical_frequencies_at_gamma_cm-1": [34, 44, 46, 55, 56, 59, 63, 64, 68, 70, 71, 78, 82, 90, 90, 94, 96, 97, 99, 102, 106, 109, 114, 116, 119, 123, 124, 145, 148, 156, 159, 215, 216, 275, 278, 286, 286, 288, 291], "highest_longitudinal_frequency_at_gamma_cm-1": 303, "frequencies_at_zone_boundary_cm-1": {"q = (1/2, 0, 1/2)": [19, 31, 35, 41, 43, 47, 48, 53, 55, 58, 69, 69, 70, 71, 78, 78, 91, 92, 94, 95, 100, 102, 105, 112, 113, 114, 117, 120, 124, 129, 144, 148, 156, 157, 215, 217, 275, 277, 286, 287, 294, 301], "q = (1/2, 0, 0)": [28, 35, 42, 45, 45, 45, 57, 57, 57, 59, 64, 66, 67, 71, 74, 79, 85, 89, 92, 93, 98, 98, 108, 109, 112, 116, 119, 123, 128, 133, 144, 148, 153, 162, 216, 219, 273, 278, 286, 287, 294, 300], "q = (0, 0, 1/2)": [31, 37, 38, 38, 45, 49, 53, 56, 59, 60, 61, 66, 67, 72, 74, 80, 87, 91, 92, 96, 98, 98, 104, 112, 113, 116, 118, 120, 123, 125, 149, 151, 157, 160, 216, 217, 276, 285, 287, 287, 290, 298], "q = (0, 1/2, 0)": [34, 34, 43, 43, 46, 46, 55, 55, 62, 62, 70, 70, 78, 78, 79, 79, 93, 93, 93, 93, 97, 97, 113, 113, 118, 118, 129, 129, 133, 133, 142, 142, 144, 144, 213, 213, 275, 275, 283, 283, 297, 297], "q = (1/2, 1/2, 0)": [37, 37, 45, 45, 50, 50, 54, 54, 63, 63, 71, 71, 72, 72, 81, 81, 82, 82, 97, 97, 105, 105, 119, 119, 122, 122, 124, 124, 131, 131, 142, 142, 143, 143, 213, 213, 274, 274, 288, 288, 295, 295], "q = (0, 1/2, 1/2)": [38, 38, 44, 44, 47, 47, 55, 55, 62, 62, 68, 68, 74, 74, 82, 82, 90, 90, 97, 97, 100, 100, 116, 116, 121, 121, 124, 124, 130, 130, 141, 141, 144, 144, 213, 213, 275, 275, 283, 283, 297, 297], "q = (1/2, 1/2, 1/2)": [41, 41, 45, 45, 52, 52, 56, 56, 56, 56, 66, 66, 75, 75, 78, 78, 91, 91, 95, 95, 102, 102, 118, 118, 121, 121, 125, 125, 132, 132, 141, 141, 142, 142, 212, 212, 275, 275, 288, 288, 294, 294]}, "dispersion_cm-1": {"(ζ, 0, 0)": {"ζ = 0": [0, 0, 0, 34, 44, 46, 55, 56, 59, 63, 66, 68, 70, 71, 78, 83, 90, 90, 96, 97, 99, 101, 106, 109, 114, 115, 116, 123, 124, 124, 145, 148, 156, 167, 215, 219, 275, 278, 286, 286, 288, 302], "ζ = 1/4*": [17, 29, 33, 35, 45, 49, 51, 56, 59, 63, 64, 66, 67, 71, 75, 82, 89, 90, 95, 96, 98, 100, 107, 109, 113, 116, 118, 123, 126, 129, 143, 149, 154, 165, 216, 219, 274, 278, 286, 287, 291, 302], "ζ = 1/2": [28, 35, 42, 45, 45, 45, 57, 57, 57, 59, 64, 66, 67, 71, 74, 79, 85, 89, 92, 93, 98, 98, 108, 109, 112, 116, 119, 123, 128, 133, 144, 148, 153, 162, 216, 219, 273, 278, 286, 287, 294, 300]}, "(0, ζ, 0)": {"ζ = 0": [0, 0, 0, 44, 46, 55, 55, 57, 62, 63, 64, 68, 70, 71, 78, 82, 90, 90, 94, 96, 99, 100, 102, 106, 109, 114, 119, 123, 124, 133, 145, 148, 156, 159, 215, 216, 275, 278, 286, 288, 291, 297], "ζ = 1/4*": [16, 23, 34, 45, 47, 51, 56, 58, 59, 64, 69, 69, 71, 74, 78, 82, 90, 93, 95, 96, 97, 100, 107, 109, 112, 116, 123, 126, 126, 133, 143, 146, 151, 154, 214, 215, 274, 277, 284, 286, 294, 298], "ζ = 1/2": [34, 34, 43, 43, 46, 46, 55, 55, 62, 62, 70, 70, 78, 78, 79, 79, 93, 93, 93, 93, 97, 97, 113, 113, 118, 118, 129, 129, 133, 133, 142, 142, 144, 144, 213, 213, 275, 275, 283, 283, 297, 297]}, "(0, 0, ζ)": {"ζ = 0": [0, 0, 0, 34, 44, 46, 55, 56, 59, 63, 66, 68, 70, 71, 78, 83, 90, 90, 95, 96, 97, 99, 106, 106, 114, 116, 119, 123, 124, 125, 148, 149, 156, 164, 215, 216, 275, 286, 286, 288, 290, 298], "ζ = 1/4*": [18, 20, 32, 37, 49, 50, 50, 53, 56, 60, 66, 67, 70, 72, 77, 81, 88, 91, 95, 96, 97, 98, 106, 109, 114, 117, 119, 121, 122, 125, 148, 150, 156, 162, 215, 217, 275, 285, 287, 287, 290, 298], "ζ = 1/2": [31, 37, 38, 38, 45, 49, 53, 56, 59, 60, 61, 66, 67, 72, 74, 80, 87, 91, 92, 96, 98, 98, 104, 112, 113, 116, 118, 120, 123, 125, 149, 151, 157, 160, 216, 217, 276, 285, 287, 287, 290, 298]}}, "density_of_states": {"bin_width_cm-1": 20, "percent_of_modes": [1, 6, 16, 14, 13, 12, 10, 9, 0, 0, 5, 0, 0, 4, 10, 0]}, "mean_frequency_cm-1": 123, "mean_frequency_by_element_cm-1": {"Ba": 78, "Ge": 208, "Se": 125}, "debye_temperature_of_the_mean_frequency_K": 236, "widest_gap_cm-1": 54, "branch_groups": [{"branches": 34, "range_cm-1": [0, 168], "kinetic_energy_percent": {"Se": 58, "Ba": 35}}, {"branches": 2, "range_cm-1": [212, 219], "kinetic_energy_percent": {"Se": 98}}, {"branches": 6, "range_cm-1": [273, 303], "kinetic_energy_percent": {"Ge": 60, "Se": 39}}], "zero_point_energy_meV_per_atom": 22.9, "vibrational_free_energy_meV_per_atom": {"50 K": 21, "100 K": 14, "200 K": -14, "298 K": -53, "600 K": -218, "1000 K": -497}, "vibrational_entropy_J_per_K_mol_atoms": {"50 K": 8.2, "100 K": 19.1, "200 K": 33.8, "298 K": 43.2, "600 K": 60.3, "1000 K": 73.0}, "isochoric_heat_capacity_J_per_K_mol_atoms": {"50 K": 12.3, "100 K": 19.0, "200 K": 22.9, "298 K": 24.0, "600 K": 24.7, "1000 K": 24.9}, "isochoric_specific_heat_at_298_K_J_per_g_K": 0.253, "mean_on_site_force_constant_N_per_m": {"Ba": 57, "Ge": 227, "Se": 96}, "rms_displacement_along_one_axis_at_298_K_Å": {"Ba": 0.128, "Ge": 0.11, "Se": 0.133}, "rms_displacement_along_one_axis_at_0_K_Å": {"Ba": 0.044, "Ge": 0.042, "Se": 0.049}, "rms_displacement_by_axis_at_298_K_Å": {"Ba": {"a": 0.13, "b": 0.14, "c": 0.109}, "Ge": {"a": 0.109, "b": 0.108, "c": 0.109}, "Se": {"a": 0.132, "b": 0.143, "c": 0.12}}}, "ground_state": {"method": "r²SCAN+rVV10", "program": "dft", "energy_above_hull_meV_per_atom": 0, "magnetic_order": "none"}, "notes_on_the_results": {"notes": ["The zone's boundary is listed only where a wave doubles the cell. The softest mode there has 50% of its kinetic energy on Se, 38% on Ba and 12% on Ge. Se moves furthest."]}, "run_times": {"this_property": ["r²SCAN+rVV10 single point, 110 runs: from 20 s (14 atoms, 96 k-points) to 77 s (28 atoms, 48 k-points) on 16 vCPUs (AMD EPYC), summing to 82 min.", "r²SCAN DFPT permittivity and Born charges with their ground state (14 atoms, 36 k-points, further k-points of its own for the field's response): 73 s on 16 vCPUs (AMD EPYC).", "phonopy, phonon spectrum and thermal properties from given force constants (14 atoms): 4 s on 4 vCPUs (AMD EPYC).", "phonopy, phonon density of states from given force constants (14 atoms): 3 s on 4 vCPUs (AMD EPYC).", "phonopy, phonon dispersion from given force constants (14 atoms): 3 s on 4 vCPUs (AMD EPYC).", "Together these used 22 vCPU-hours."]}}